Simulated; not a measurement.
{"formula": "CsWCl6", "space_group": "R-3", "property": "electric field gradients and quadrupole couplings", "method": {"name": "r²SCAN+U+rVV10 (U = 3 eV on W)", "program": "dft", "known_error": "In our tests on 74 crystals, none a known magnet or with a U, 83 quadrupole couplings lay typically 10% from the measured ones, but small ones can be far off, and in four salts with nearly degenerate d orbitals Fe's Mössbauer splittings were mostly 1.6 to 3 times too large."}, "notes": ["The gradients are for atoms at rest. Vzz is the tensor's principal value of largest size. A coupling is the size of eQVzz/h, for the isotope's tabulated quadrupole moment Q (Stone, IAEA, INDC(NDS)-0833, 2021).", "Spin–orbit coupling is left out, which can move the gradients at and beside W. In our tests it moved some heavy elements' by next to nothing, and Bi's in Bi₂Se₃ by over half.", "We haven't compared a gradient at W with measurement, so the known error doesn't cover it.", "The gradients are those of the magnetic state, whose order, uneven filling of the orbitals or slight distortion can give a site a gradient or an asymmetry that the structure's symmetry forbids. Where it makes a site's atoms differ, the largest is given. An NQR line leaves out the hyperfine field of that order, which would split it.", "The remaining notes are on the crystal's structure and ground state.", "The magnetic orders were compared without spin–orbit coupling, which is strong on W, and can change which is lowest.", "r²SCAN+U+rVV10 can choose the wrong magnetic order, or give one to a crystal that really has none.", "A U can give moments to a compound with one d electron that really has none, as it does the metal SrVO₃, and VO₂, whose ions really pair.", "With a U, an order of the d orbitals can distort a crystal far more than it really does."], "caution": "The crystal's structure or ground state is in some doubt; see the notes after the results.", "structure": {"cell": {"a": 9.378, "c": 8.769}, "sites": [["Cs", "3a", 0, 0, 0], ["W", "3b", 0, 0, 0.5], ["Cl", "18f", 0.0507, 0.225, 0.6532]], "relaxed_in": "r²SCAN+U+rVV10 (U = 3 eV on W)", "starting_structure": "a calculated one from the Alexandria database"}, "values": {"sites": {"Cs": {"Vzz_1e21_V_per_m2": -2.27, "asymmetry": 0.02, "isotope": "133Cs", "quadrupole_coupling_size_MHz": 0.189, "highest_NQR_line_MHz": 0.04}, "W": {"Vzz_1e21_V_per_m2": -31.6, "asymmetry": 0.01}, "Cl": {"Vzz_1e21_V_per_m2": 12.7, "asymmetry": 0.29, "Vzz_axis": "towards a neighbouring W", "isotope": "35Cl", "quadrupole_coupling_size_MHz": 25.0, "highest_NQR_line_MHz": 12.7}}}, "ground_state": {"method": "r²SCAN+U+rVV10", "program": "dft", "energy_above_hull_meV_per_atom": 8, "magnetic_order": "antiferromagnetic"}, "notes_on_the_results": {"notes": ["By Löwdin's projections, Cl's p orbital along the axis of Vzz holds 1.64 electrons, and the two across it 1.84 each on average. These counts move charge from anions to cations, so they compare only between sites with like neighbours, and to about 0.03 electron. In our tests an imbalance of under 0.2 electron followed the gradient poorly.", "The remaining notes are on the crystal's structure and ground state.", "The crystal's relaxation began in space group R-3m with 8 atoms in the primitive cell, and didn't keep that symmetry.", "The crystal lies 8 meV per atom above another structure of this formula, a measured one (COD 1527332) in space group C2/c.", "The electrons with a U may settle in several states, and this is the lowest that a search found in this cell.", "The gap in r²SCAN+U+rVV10 may be too narrow, but a U on Mo or W can also open a gap in a crystal that is really a metal."]}, "run_times": {"this_property": ["r²SCAN+U+rVV10 single point with electric field gradients (16 atoms, 105 k-points, spin-polarised): 31 s on 16 vCPUs (Intel Xeon).", "r²SCAN+U+rVV10 single point (16 atoms, 105 k-points, spin-polarised): 55 s on 16 vCPUs (Intel Xeon).", "Together these used 23 vCPU-minutes."]}}